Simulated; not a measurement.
{"material": "Fm-3m CoSi₂(110) on P6/mmm TiB₂(10-11)", "family": "joints between two conductors", "design": {"substrate": "TiB2", "film": "CoSi2", "fit": 1}, "method": "One abrupt interface between two stoichiometric slabs in vacuum, at 0 K, with the film strained to the substrate. Indices are on the axes of each space group's standard setting. Each crystal was relaxed beforehand in r²SCAN+rVV10 in VASP. The learned potential PET-MAD ranked its faces and endings, and with D3 chose the arrangement, and but for magnetic metals and some other magnets set the film's thinning and inner displacements and each slab's far face, which DFT holds as they are. r²SCAN+rVV10 in our DFT code (PAW, 480 eV, dipole correction) relaxed up to 6 Å on each side of the interface, and the same atoms of each slab alone, for up to three pairs of endings. The values are those of the pair with the highest work of separation less the cost of its two cuts, which is the potential's less what the bare slabs gain in DFT.", "check_against_measurements": {"summary": "The works were compared with published values for 30 pairs. The 6 pairs of solid elements, whose values rest on estimated surface energies, were 0.27 J/m² off (root mean square), but the 24 of a metal on a carbide, nitride or boride, mostly measured as liquid drops and then raised by 28% (the median by which the solid metals' calculated surface energies exceed their liquids' measured surface tensions), were 1.3 J/m² too high on average, and their differences hardly beat predicting none (1.15 against 1.26 J/m²). The work functions of 41 faces, nearly all of elements, were 0.31 eV off, and 0.11 eV too low on average. Works between other compounds, and the distance, are unchecked. About a fifth of the library was added after this comparison: most of its magnets, ordered alloys and semimetals, every crystal of over 24 atoms, and those with Pr, Nd or a noble gas.", "properties": {"work of separation": {"bar": "missed, with an error in a change of 1.18 J/m², against a bar of 0.45 and 1.44 for predicting no change", "least_change_taken_as_resolved": "1.45 J/m²"}, "contact potential": {"bar": "missed, with an error in a change of 0.41 eV, against a bar of 0.30 and 0.82 for predicting no change", "least_change_taken_as_resolved": "0.45 eV"}}}, "warnings": ["Nothing tests how far the two crystals would react in time, or whether this interface could be grown. Other faces, endings or oxygen contents can give very different values."], "substrate": {"formula": "TiB2", "space_group": "P6/mmm", "lattice_lengths_A": [3.026, 3.026, 3.219], "face": "(10-11)", "cells_in_the_ending": 1, "outer_planes_before_relaxing": "B, Ti at 0.3 Å, B at 0.7 Å, B at 2.0 Å", "on_the_relaxed_bare_face": "each element's outermost atom lies at a depth of 0.0 Å for B and 0.3 Å for Ti", "bare_work_function_eV": 4.62}, "film": {"formula": "CoSi2", "space_group": "Fm-3m", "lattice_lengths_A": [5.308, 5.308, 5.308], "face": "(110)", "cells_in_the_ending": 1, "outer_planes_before_relaxing": "CoSi₂, CoSi₂ at 1.9 Å", "on_the_relaxed_bare_face": "each element's outermost atom lies at a depth of 0.0 Å for Co and 0.1 Å for Si", "note": "The lattice lengths are the unstrained crystal's, and the bare levels the strained film's.", "bare_work_function_eV": 5.1}, "fit": "4 cells of CoSi₂(110) on 6 of TiB₂(10-11), with [1-11] along [2-1-1-3], in 75.4 Å² and 192 atoms; the film is strained by −1.2% and −4.2% in the plane and +2.2% along its normal", "values": {"work_of_separation_J_per_m2": 3.6, "shortest_distance_across_A": 2.07, "contact_potential_eV": 0.48}, "standard_errors": {}, "definitions": {"work_of_separation_J_per_m2": "The energy to part the interface into two relaxed slabs, with the film still strained.", "shortest_distance_across_A": "The shortest distance between an atom of the substrate and one of the film.", "contact_potential_eV": "The film's work function less the substrate's, on the bare faces that join."}, "search": ["the learned potential PET-MAD, with D3's dispersion, relaxed 32 placings, and has a work of separation of 4.01 J/m² for this one", "TiB₂ ends, before relaxing and in one cell of its face, in B, Ti at 0.3 Å, B at 0.7 Å, B at 2.0 Å", "CoSi₂ ends, before relaxing and in one cell of its face, in CoSi₂, CoSi₂ at 1.9 Å"], "other_endings": [], "bonding": "shortest distance across 2.07 Å (Co–B, the film's atom first); contacts within 1.17 times their covalent radii and 0.7 Å of both atoms' shortest: Co–B 8.0 per nm² at 2.07–2.45 Å, Si–B 8.0 per nm² at 2.10–2.28 Å, Co–Ti 5.3 per nm² at 2.44–2.66 Å, Si–Ti 14.6 per nm² at 2.49–2.97 Å", "structure": {"cell_A": [[-3.026, -8.302, 0.0], [9.079, 0.0, 0.0], [0.0, 0.0, 38.4]], "symbols": "B Ti B B Ti B B Ti B B Ti B B Ti B B Ti B B Ti B B Ti B B Ti B B Ti B B Ti B B Ti B B Ti B B Ti B B Ti B B Ti B B Ti B B Ti B B Ti B B Ti B B Ti B B Ti B B Ti B B Ti B B Ti B B Ti B B Ti B B Ti B B Ti B B Ti B B Ti B B Ti B B Ti B B Ti B B Ti B B Ti B Co Si Si Co Si Si Co Si Si Co Si Si Co Si Si Co Si Si Co Si Si Co Si Si Co Si Si Co Si Si Co Si Si Co Si Si Co Si Si Co Si Si Co Si Si Co Si Si Co Si Si Co Si Si Co Si Si Co Si Si Co Si Si Co Si Si Co Si Si Co Si Si Co Si Si Co Si Si Co Si Si Co Si Si", "substrate_atoms": 108, "positions_from_the_learned_potential_A": [[7.57, -2.38, 7.21], [0.0, -4.08, 7.52], [0.0, -1.76, 7.68], [0.0, -0.67, 9.15], [7.57, -2.46, 9.52], [7.57, -0.11, 9.83], [0.0, -3.17, 11.2], [0.0, -0.81, 11.52], [7.57, -2.61, 11.86], [7.57, -1.51, 13.22], [-0.0, -3.31, 13.56], [-0.0, -0.96, 13.89], [7.57, -3.99, 15.24], [7.55, -1.65, 15.6], [0.0, -3.43, 15.94], [0.01, -2.33, 17.38], [-1.49, -4.15, 17.56], [7.48, -1.81, 18.0], [1.52, -2.38, 7.21], [3.03, -4.08, 7.52], [3.03, -1.76, 7.68], [3.03, -0.67, 9.15], [1.51, -2.46, 9.52], [1.51, -0.11, 9.83], [3.03, -3.17, 11.2], [3.03, -0.81, 11.52], [1.51, -2.61, 11.86], [1.51, -1.51, 13.22], [3.03, -3.31, 13.54], [3.02, -0.96, 13.87], [1.51, -4.0, 15.23], [1.5, -1.66, 15.57], [3.03, -3.45, 15.88], [3.02, -2.33, 17.19], [1.57, -4.15, 17.55], [1.54, -1.77, 17.9], [6.05, -6.54, 7.21], [-1.51, -8.23, 7.52], [-1.51, -5.91, 7.68], [-1.51, -4.82, 9.15], [6.05, -6.62, 9.52], [6.05, -4.26, 9.83], [-1.51, -7.32, 11.2], [-1.51, -4.96, 11.52], [6.05, -6.76, 11.86], [6.05, -5.66, 13.22], [-1.52, -7.46, 13.55], [-1.51, -5.11, 13.89], [6.05, -8.16, 15.25], [6.06, -5.81, 15.62], [-1.51, -7.6, 15.9], [-1.47, -6.52, 17.27], [6.05, -8.3, 17.61], [6.11, -5.97, 18.03], [4.54, -2.38, 7.21], [6.05, -4.08, 7.52], [6.05, -1.76, 7.68], [6.05, -0.67, 9.15], [4.54, -2.46, 9.52], [4.54, -0.11, 9.83], [6.05, -3.17, 11.2], [6.05, -0.81, 11.52], [4.54, -2.61, 11.86], [4.54, -1.51, 13.22], [6.06, -3.31, 13.55], [6.06, -0.96, 13.88], [4.54, -4.01, 15.23], [4.53, -1.65, 15.57], [6.05, -3.45, 15.91], [6.01, -2.36, 17.27], [4.53, -4.18, 17.58], [4.5, -1.83, 17.97], [0.0, -6.54, 7.21], [1.51, -8.23, 7.52], [1.51, -5.91, 7.68], [1.51, -4.82, 9.15], [0.0, -6.62, 9.52], [-0.0, -4.26, 9.83], [1.51, -7.32, 11.2], [1.51, -4.96, 11.52], [0.0, -6.76, 11.86], [-0.0, -5.66, 13.22], [1.51, -7.46, 13.54], [1.51, -5.1, 13.88], [-0.01, -8.15, 15.21], [0.0, -5.8, 15.56], [1.51, -7.61, 15.87], [1.51, -6.48, 17.21], [0.03, -8.27, 17.52], [0.03, -5.94, 17.89], [3.03, -6.54, 7.21], [4.54, -8.23, 7.52], [4.54, -5.91, 7.68], [4.54, -4.82, 9.15], [3.03, -6.62, 9.52], [3.03, -4.26, 9.83], [4.54, -7.32, 11.2], [4.54, -4.96, 11.52], [3.03, -6.76, 11.86], [3.03, -5.66, 13.22], [4.54, -7.46, 13.55], [4.54, -5.11, 13.89], [3.03, -8.15, 15.22], [3.04, -5.81, 15.58], [4.54, -7.61, 15.92], [4.53, -6.52, 17.31], [5.98, -0.01, 17.51], [3.0, -5.96, 17.93], [4.07, -0.71, 31.19], [6.35, -0.77, 31.14], [7.85, -2.73, 31.14], [7.1, -1.75, 29.2], [6.34, -3.86, 29.3], [4.83, -1.71, 29.3], [4.07, -0.71, 27.38], [6.33, -0.74, 27.33], [7.86, -2.76, 27.33], [7.1, -1.75, 25.44], [6.34, -3.86, 25.45], [4.83, -1.72, 25.44], [4.08, -0.69, 23.56], [6.33, -0.74, 23.57], [7.86, -2.75, 23.56], [7.12, -1.72, 21.66], [6.3, -3.82, 21.71], [4.84, -1.7, 21.64], [4.21, -0.7, 19.69], [6.51, -0.7, 19.82], [7.81, -2.8, 19.85], [1.05, -2.79, 31.19], [3.32, -2.84, 31.14], [4.82, -4.81, 31.14], [4.07, -3.82, 29.2], [3.32, -5.94, 29.3], [1.8, -3.78, 29.3], [1.04, -2.79, 27.38], [3.3, -2.82, 27.33], [4.84, -4.83, 27.33], [4.07, -3.82, 25.44], [3.31, -5.94, 25.45], [1.81, -3.79, 25.44], [1.02, -2.8, 23.53], [3.28, -2.78, 23.61], [4.83, -4.82, 23.58], [3.99, -3.77, 21.76], [3.28, -5.94, 21.59], [1.77, -3.79, 21.6], [1.02, -2.82, 19.63], [3.36, -2.85, 19.61], [4.74, -4.78, 20.03], [4.07, -6.94, 31.19], [6.35, -6.99, 31.14], [1.79, -0.66, 31.14], [-1.98, -7.97, 29.2], [0.29, -1.79, 29.3], [4.83, -7.94, 29.3], [4.07, -6.94, 27.38], [6.33, -6.97, 27.33], [1.81, -0.68, 27.33], [-1.98, -7.98, 25.44], [0.28, -1.78, 25.45], [4.83, -7.94, 25.44], [4.07, -6.92, 23.48], [6.34, -6.98, 23.55], [1.82, -0.7, 23.57], [-1.94, -8.02, 21.66], [0.3, -1.81, 21.61], [4.85, -7.91, 21.62], [4.17, -6.85, 19.41], [6.38, -7.01, 19.88], [1.86, -0.69, 19.74], [7.1, -4.87, 31.19], [0.3, -4.92, 31.14], [1.79, -6.88, 31.14], [1.04, -5.9, 29.2], [0.29, -8.01, 29.3], [-1.22, -5.86, 29.3], [7.1, -4.86, 27.38], [0.28, -4.89, 27.33], [1.81, -6.91, 27.33], [1.05, -5.9, 25.44], [0.28, -8.01, 25.45], [-1.22, -5.87, 25.44], [7.12, -4.88, 23.53], [0.3, -4.91, 23.5], [1.8, -6.89, 23.5], [1.05, -5.92, 21.46], [0.33, -8.03, 21.64], [-1.24, -5.87, 21.63], [6.88, -4.85, 19.76], [0.12, -4.9, 19.7], [1.73, -6.83, 19.45]], "relaxed_positions_A": [[7.57, -2.38, 7.21], [0.0, -4.08, 7.52], [0.0, -1.76, 7.68], [0.0, -0.67, 9.15], [7.57, -2.46, 9.52], [7.57, -0.11, 9.83], [0.0, -3.17, 11.2], [0.0, -0.81, 11.52], [7.57, -2.61, 11.86], [7.57, -1.51, 13.22], [-0.0, -3.31, 13.56], [-0.0, -0.96, 13.9], [7.57, -4.0, 15.26], [7.56, -1.66, 15.63], [0.01, -3.44, 15.95], [0.0, -2.33, 17.36], [-1.48, -4.14, 17.59], [7.48, -1.81, 18.02], [1.52, -2.38, 7.21], [3.03, -4.08, 7.52], [3.03, -1.76, 7.68], [3.03, -0.67, 9.15], [1.51, -2.46, 9.52], [1.51, -0.11, 9.83], [3.03, -3.17, 11.2], [3.03, -0.81, 11.52], [1.51, -2.61, 11.86], [1.51, -1.51, 13.22], [3.03, -3.31, 13.55], [3.03, -0.96, 13.88], [1.52, -4.01, 15.24], [1.51, -1.66, 15.58], [3.03, -3.45, 15.9], [3.02, -2.34, 17.22], [1.56, -4.14, 17.56], [1.52, -1.77, 17.91], [6.05, -6.54, 7.21], [-1.51, -8.23, 7.52], [-1.51, -5.91, 7.68], [-1.51, -4.82, 9.15], [6.05, -6.62, 9.52], [6.05, -4.26, 9.83], [-1.51, -7.32, 11.2], [-1.51, -4.96, 11.52], [6.05, -6.76, 11.86], [6.05, -5.66, 13.22], [-1.52, -7.46, 13.55], [-1.51, -5.11, 13.89], [6.05, -8.16, 15.27], [6.05, -5.82, 15.63], [-1.51, -7.6, 15.92], [-1.47, -6.53, 17.29], [6.05, -8.3, 17.62], [6.13, -5.95, 18.02], [4.54, -2.38, 7.21], [6.05, -4.08, 7.52], [6.05, -1.76, 7.68], [6.05, -0.67, 9.15], [4.54, -2.46, 9.52], [4.54, -0.11, 9.83], [6.05, -3.17, 11.2], [6.05, -0.81, 11.52], [4.54, -2.61, 11.86], [4.54, -1.51, 13.22], [6.06, -3.31, 13.55], [6.06, -0.96, 13.89], [4.55, -4.01, 15.24], [4.53, -1.66, 15.59], [6.05, -3.46, 15.93], [6.0, -2.36, 17.29], [4.54, -4.16, 17.59], [4.5, -1.84, 18.0], [0.0, -6.54, 7.21], [1.51, -8.23, 7.52], [1.51, -5.91, 7.68], [1.51, -4.82, 9.15], [0.0, -6.62, 9.52], [-0.0, -4.26, 9.83], [1.51, -7.32, 11.2], [1.51, -4.96, 11.52], [0.0, -6.76, 11.86], [0.0, -5.66, 13.22], [1.52, -7.46, 13.54], [1.51, -5.11, 13.89], [-0.0, -8.16, 15.22], [0.02, -5.81, 15.59], [1.51, -7.6, 15.89], [1.52, -6.48, 17.25], [0.02, -8.28, 17.53], [0.03, -5.96, 17.92], [3.03, -6.54, 7.21], [4.54, -8.23, 7.52], [4.54, -5.91, 7.68], [4.54, -4.82, 9.15], [3.03, -6.62, 9.52], [3.03, -4.26, 9.83], [4.54, -7.32, 11.2], [4.54, -4.96, 11.52], [3.03, -6.76, 11.86], [3.03, -5.66, 13.22], [4.54, -7.46, 13.56], [4.54, -5.11, 13.89], [3.03, -8.16, 15.24], [3.05, -5.82, 15.6], [4.54, -7.61, 15.95], [4.54, -6.52, 17.36], [5.98, -0.01, 17.54], [3.0, -5.95, 17.97], [3.96, -0.7, 31.26], [6.24, -0.75, 31.21], [7.73, -2.72, 31.21], [6.98, -1.73, 29.27], [6.23, -3.85, 29.37], [4.72, -1.69, 29.37], [3.96, -0.7, 27.45], [6.22, -0.73, 27.4], [7.75, -2.74, 27.4], [6.99, -1.73, 25.52], [6.22, -3.84, 25.52], [4.72, -1.7, 25.52], [3.97, -0.68, 23.61], [6.23, -0.73, 23.61], [7.74, -2.75, 23.62], [7.01, -1.73, 21.72], [6.18, -3.83, 21.75], [4.72, -1.7, 21.7], [4.14, -0.73, 19.72], [6.37, -0.72, 19.89], [7.69, -2.78, 19.88], [0.93, -2.77, 31.26], [3.21, -2.83, 31.21], [4.71, -4.79, 31.21], [3.96, -3.81, 29.27], [3.2, -5.92, 29.37], [1.69, -3.77, 29.37], [0.93, -2.77, 27.45], [3.19, -2.8, 27.4], [4.73, -4.82, 27.4], [3.96, -3.81, 25.52], [3.2, -5.92, 25.52], [1.69, -3.78, 25.52], [0.91, -2.77, 23.57], [3.18, -2.78, 23.65], [4.7, -4.8, 23.62], [3.86, -3.77, 21.76], [3.17, -5.95, 21.64], [1.63, -3.76, 21.62], [0.89, -2.78, 19.6], [3.26, -2.85, 19.62], [4.62, -4.8, 20.04], [3.96, -6.93, 31.26], [6.24, -6.98, 31.21], [1.68, -0.64, 31.21], [-2.09, -7.96, 29.27], [0.18, -1.77, 29.37], [4.72, -7.92, 29.37], [3.96, -6.92, 27.45], [6.22, -6.95, 27.4], [1.7, -0.67, 27.4], [-2.09, -7.96, 25.52], [0.17, -1.77, 25.52], [4.72, -7.93, 25.52], [3.96, -6.92, 23.56], [6.24, -6.97, 23.6], [1.7, -0.67, 23.6], [-2.03, -7.98, 21.66], [0.21, -1.78, 21.62], [4.73, -7.9, 21.67], [4.01, -6.9, 19.52], [6.25, -6.97, 19.89], [1.8, -0.68, 19.77], [6.99, -4.85, 31.26], [0.18, -4.9, 31.21], [1.68, -6.87, 31.21], [0.93, -5.88, 29.27], [0.18, -8.0, 29.37], [-1.34, -5.84, 29.37], [6.98, -4.85, 27.45], [0.16, -4.88, 27.4], [1.7, -6.89, 27.4], [0.93, -5.88, 25.52], [0.17, -8.0, 25.52], [-1.33, -5.85, 25.52], [6.98, -4.86, 23.6], [0.18, -4.89, 23.55], [1.68, -6.87, 23.55], [0.92, -5.89, 21.53], [0.25, -8.03, 21.66], [-1.37, -5.83, 21.66], [6.76, -4.83, 19.77], [0.03, -4.89, 19.73], [1.6, -6.86, 19.51]], "largest_force_eV_per_A": 0.053}, "run_times": ["structure search with the learned potential PET-MAD and D3 (192 atoms): 269 s on 16 vCPUs (AMD EPYC).", "r²SCAN+rVV10 relaxation of a slab in our DFT code, 3 runs (84 to 192 atoms): 37 to 362 s each on 16 vCPUs (AMD EPYC, Intel Xeon).", "r²SCAN+rVV10 single point of a slab in our DFT code, 3 runs (84 to 192 atoms): 34 to 251 s each on 16 vCPUs (AMD EPYC)."]}